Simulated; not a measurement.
{"formula": "Rb3Ca2BiO6", "space_group": "C2/m", "property": "elastic stiffness", "method": {"name": "r²SCAN, from the stresses under strains of about 1% with the atoms relaxed, at 0 K", "program": "dft", "known_error": "In our tests of r²SCAN on semiconductors and insulators without moments, the bulk modulus was typically 6% from the measured one (167 crystals), and the shear modulus 4%, mostly too high (57)."}, "notes": ["The constants are the independent ones, in Voigt's notation, with x along a and y in the plane of a and b.", "The first three moduli are a polycrystal's, as Hill's means of Reuss's and Voigt's bounds, and they give the sound speeds and the Debye temperature. The hydrostatic bulk modulus is a single crystal's, in the limit of zero pressure. The minimum conductivity is Cahill's estimate of what vibrations alone would carry in the same solid fully disordered, at high temperature, and isn't the crystal's.", "An elastically stable crystal can still have unstable vibrations.", "The values leave out spin–orbit coupling.", "The remaining notes are on the crystal's structure and ground state.", "The gap in r²SCAN is typically 20 to 30% too narrow, by our tests."], "values": {"bulk_modulus_GPa": 73.7, "shear_modulus_GPa": 41.7, "young_modulus_GPa": 105, "poisson_ratio": 0.26, "elastically_stable": true, "elastic_constants_GPa": {"C11": 147, "C12": 45.8, "C13": 33.7, "C22": 147, "C23": 33.9, "C33": 144, "C44": 28.8, "C55": 31.8, "C66": 49.1, "C15": -4.8, "C25": 5.3, "C35": 0.7, "C46": 5.3}, "density_g_per_cm3": 5.26, "hydrostatic_bulk_modulus_GPa": 73.7, "bulk_modulus_bounds_GPa": [73.7, 73.8], "shear_modulus_bounds_GPa": [39.8, 43.5], "universal_anisotropy_index": 0.47, "bulk_over_shear_modulus": 1.77, "young_moduli_along_x_y_z_GPa": [127, 127, 132], "linear_compressibilities_along_x_y_z_per_TPa": [4.33, 4.32, 4.93], "longitudinal_sound_speed_km_per_s": 4.96, "transverse_sound_speed_km_per_s": 2.81, "mean_sound_speed_km_per_s": 3.13, "debye_temperature_K": 363, "minimum_lattice_thermal_conductivity_W_per_m_K": 0.9}, "structure": {"cell": {"a": 6.015, "b": 10.414, "c": 6.765, "beta": 107.23}, "sites": [["Rb", "2a", 0, 0, 0], ["Rb", "4g", 0, 0.3283, 0], ["Ca", "4h", 0, 0.1664, 0.5], ["Bi", "2d", 0, 0.5, 0.5], ["O", "4i", 0.2586, 0, 0.6822], ["O", "8j", 0.2116, 0.3486, 0.6793]], "relaxed_in": "r²SCAN", "starting_structure": "a calculated one from the Alexandria database"}, "ground_state": {"method": "r²SCAN", "program": "dft", "energy_above_hull_meV_per_atom": 0, "magnetic_order": "none"}, "run_times": {"this_property": ["r²SCAN relaxation in a fixed cell for the elastic constants, 9 runs (12 atoms, 100 k-points): from 9 s to 18 s (both of those: 4 steps) on 16 vCPUs (Intel Xeon), summing to 1.9 min."]}}